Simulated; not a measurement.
{"formula": "Pb2MnO4", "space_group": "P-42_1c", "property": "the gap in a hybrid made for molecules, with unscreened exchange at long range", "method": {"name": "a long-range corrected hybrid, starting from the crystal as relaxed in r²SCAN+U (U = 1.7 eV on Mn)", "program": "dft", "settings": {"hybrid": "CAM-B3LYP"}, "run_in": "CAM-B3LYP", "as_run": ["The DFT code calculated the crystal as relaxed in r²SCAN+U, with no atom moved and in its magnetic order, in CAM-B3LYP, which has 19% exact exchange at short range and 65% at long range, with parameters fitted to molecules."], "in_general": "CAM-B3LYP (Yanai et al., 2004) and LC-ωPBE (Vydrov and Scuseria, 2006) lack a crystal's screening. Spin–orbit coupling and zero-point motion are left out. Allowing for those, in our tests CAM-B3LYP's gaps were 1 to 3 eV too wide in semiconductors and main-group oxides, and LC-ωPBE's 4 to 5, reaching 5 and 7 with partly filled d shells. CAM-B3LYP was within about 1 eV in alkali halides and alkaline-earth fluorides. The DFT code gives the levels and the moments. Our own scripts find the band edges, taking levels between the k-mesh's points from a like hybrid of shorter range.", "caveats": ["Spin–orbit coupling, which is left out, may narrow this gap. In our tests on 186 insulators with lead, pooled over methods from PBE and r²SCAN to hybrids and G₀W₀, it took 0.3 eV off the gap in the median, and up to 1.4."]}, "notes": ["The DFT code calculated the crystal as relaxed in r²SCAN+U, with no atom moved and in its magnetic order, in CAM-B3LYP, which has 19% exact exchange at short range and 65% at long range, with parameters fitted to molecules."], "structure": {"cell": {"a": 12.909, "c": 5.135}, "sites": [["Pb", "8e", 0.0015, 0.3292, 0.2052], ["Pb", "8e", 0.0771, 0.124, 0.7551], ["Mn", "8e", 0.1969, 0.7735, 0.7629], ["O", "8e", 0.0614, 0.7746, 0.9006], ["O", "8e", 0.0862, 0.1889, 0.3444], ["O", "8e", 0.1443, 0.7228, 0.4357], ["O", "8e", 0.1733, 0.2579, 0.9227]], "relaxed_in": "r²SCAN+U (U = 1.7 eV on Mn)", "starting_structure": "a measured one from the Crystallography Open Database"}, "values": {"band_gap_by_CAM-B3LYP_in_eV": 5.38}, "notes_on_the_results": {"notes": ["Band gap (CAM-B3LYP): 5.38 eV, indirect. The least direct gap is 5.63 eV. That is in the zone of the magnetic cell, which is twice as large as the crystal's primitive cell and folds its bands. Spin–orbit coupling, which is left out, may narrow this gap. In our tests on 186 insulators with lead, pooled over methods from PBE and r²SCAN to hybrids and G₀W₀, it took 0.3 eV off the gap in the median, and up to 1.4. r²SCAN+U's own gap is 1.68 eV, and its least direct gap is 1.83 eV.", "Moments in CAM-B3LYP: Mn 2.60 (2.61 before) μB, with a net moment of 0.00 μB per formula unit."]}, "run_times": {"this_calculation": ["CAM-B3LYP single point (112 atoms, 4 k-points, spin-polarised): 64 min on 32 vCPUs (AMD EPYC).", "The DFT code, double-range-separated hybrid single point with band energies (112 atoms, 4 k-points, bands at 2 k-points, spin-polarised): 72 min on 32 vCPUs (Intel Xeon).", "Together these used 73 vCPU-hours."]}}